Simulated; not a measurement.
{"formula": "Zr6Co2Ru", "space_group": "Immm", "property": "plasma frequency and Fermi velocity", "method": {"name": "r²SCAN", "program": "The DFT code and BoltzTraP2 26.3.1", "known_error": "In our tests on 28 metals, its plasma frequencies missed the measured ones by 13% in the median and were mostly too high, most of all in the magnets Fe and FeSn, at 1.7 and 2.6 times the measured."}, "notes": ["BoltzTraP2 interpolated the bands from 1879 irreducible k-points. The sums over the Fermi surface are at 300 K, without spin–orbit coupling. The plasma frequency is Drude's, unscreened. All electrons are taken to have one mean free path λ, which isn't calculated. Correlations that make electrons heavier are left out.", "The remaining notes are on the crystal's structure and ground state.", "r²SCAN puts the magnetic metals Cr, Fe and Co too low in energy beside many of their compounds, so one that has been made can seem unstable, most of all where that element is among its competing phases."], "values": {"plasma_frequency_eV": 2.17, "rms_fermi_velocity_1e5_m_per_s": 1.91, "resistivity_times_mean_free_path_1e-16_ohm_m2": 21.6, "lowest_plasma_frequency_eV": 2.14, "highest_plasma_frequency_eV": 2.19, "resistivity_times_mean_free_path_along_best_axis_1e-16_ohm_m2": 21.5, "resistivity_times_mean_free_path_along_worst_axis_1e-16_ohm_m2": 21.7}, "structure": {"cell": {"a": 8.729, "b": 8.75, "c": 8.915}, "sites": [["Zr", "8l", 0, 0.1995, 0.1718], ["Zr", "8m", 0.3102, 0, 0.2394], ["Zr", "8n", 0.3207, 0.2872, 0], ["Co", "4e", 0.1532, 0, 0], ["Co", "4i", 0, 0, 0.3646], ["Ru", "2b", 0, 0.5, 0.5], ["Ru", "2d", 0.5, 0, 0.5]], "relaxed_in": "r²SCAN", "starting_structure": "a calculated one from the Alexandria database"}, "ground_state": {"method": "r²SCAN", "program": "dft", "energy_above_hull_meV_per_atom": 60, "magnetic_order": "none"}, "notes_on_the_results": {"notes": ["The plasma frequency is 2.19 eV along c, 2.18 along a and 2.14 along b, with a root mean square of 2.17. On their own k-mesh, these sums have 0.93 states per eV and atom at the Fermi level.", "The resistivity times λ is 21.5 × 10⁻¹⁶ Ω m² along b, 21.7 along a and 21.7 along c, with a harmonic mean of 21.6."]}, "run_times": {"this_property": ["r²SCAN single point with band energies, 11 runs (18 atoms, 5×5×5 k-mesh): from 13 s (bands at 46 k-points) to 65 s (bands at 729 k-points) on 16 vCPUs, summing to 7.8 min.", "BoltzTraP2, band interpolation and Boltzmann transport, 5 runs (18 atoms, 11 bands): from 5 s (46 irreducible k-points) to 20 s (1,879 irreducible k-points) on 4 vCPUs (Intel Xeon), summing to 43 s.", "Together these used 2.1 vCPU-hours."]}}